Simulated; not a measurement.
{"formula": "Mg3HgO4", "space_group": "Cmmm", "property": "point defect", "of": {"defect": "interstitial Mg"}, "method": {"name": "r²SCAN supercell at one k-point, searched from several starting structures in PBEsol, corrected for its size, and set against HSE06's band edges", "program": "VASP 6.6.1, with our DFT code for the band edges and the permittivity, and pydefect 0.10.1 for the correction", "known_error": "This sort of defect wasn't checked systematically, but donors' levels deeper than 0.1 eV were 0.4 eV from measured ones on average, and anion vacancies' 0.6 eV; formation energies were 0.5 eV off for Schottky and Frenkel pairs, nearly all in halides, and a like calculation of neutral oxygen vacancies was 0.8 eV off."}, "notes": ["Charges from +2 to 0 were calculated, in a supercell of 96 atoms whose images lie 10.8 Å apart. There, at one mean-value k-point, away from Γ, VASP relaxed 20 defect structures with PBEsol, and then, with r²SCAN, the best at each charge that the defect held. A relaxation stops, often at its first step in the second functional, once it is predicted to gain under 4 meV more in the first or 8 meV in the second, and that gain is counted. One that runs out of steps may have up to 50 meV left. The size correction (after Kumagai and Oba) uses a static permittivity of 18 to 22 by axis.", "Only its likeliest places were calculated, so a lower one may have been missed. Only the nearest neighbours are listed, so longer bonds may be left out.", "The remaining notes are on the crystal's structure and ground state.", "The gap in r²SCAN is typically 20 to 30% too narrow, by our tests."], "caution": "Some of these results are doubtful; see the notes after them.", "values": {"host_band_gap_eV": 2.15, "stable_charges": null, "transition_levels": [{"charges": "+2/+1", "above_valence_band_eV": null, "below_conduction_band_eV": null}, {"charges": "+1/0", "above_valence_band_eV": null, "below_conduction_band_eV": null}], "formation_energy_with_fermi_level_at_valence_band_top_eV": {"+2": 2.72, "+1": null, "0": 5.87}, "formation_energy_with_fermi_level_in_mid_gap_eV": null, "growth_for_these_energies": {"chemical_potentials_from_elements_at_0_K_eV": {"Mg": -5.13}, "in_equilibrium_with": ["the phases into which the crystal would decompose, in its place", "elemental Hg", "solid MgO from the Materials Project", "solid MgHgO₂ (structure by analogy)"]}, "unpaired_electrons": {"+2": 0, "+1": 1, "0": 0}}, "structure": {"cell": {"a": 6.297, "b": 8.805, "c": 3.1}, "sites": [["Mg", "2a", 0, 0, 0], ["Mg", "4f", 0.25, 0.25, 0.5], ["Hg", "2b", 0.5, 0, 0], ["O", "4h", 0.2184, 0, 0.5], ["O", "4i", 0, 0.2371, 0]], "relaxed_in": "r²SCAN", "starting_structure": "a guess, made by putting other elements into a known structure and scaling its cell"}, "ground_state": {"method": "r²SCAN", "program": "our DFT code", "energy_above_hull_meV_per_atom": 171, "magnetic_order": "none"}, "notes_on_the_results": {"notes": ["Aligned by the mean electrostatic potential, HSE06's valence-band top lies 0.74 eV below r²SCAN's, and its conduction-band bottom 0.17 eV above r²SCAN's, whose gap is 1.23 eV with the supercell's settings. These values leave out spin–orbit coupling, which narrows the ground state's gap by 0.05 eV. Unless it is said below, a deep level stays put while those edges move, so its depth changes by that edge's shift.", "The charges' crossing (+2/0) lies 1.57 eV above the valence-band top.", "At a charge of +2, it has 6 O at 2.08 to 2.24 Å, and one Hg atom has moved 2.9 Å away from it. At a charge of 0, it has 6 O at 2.10 to 2.21 Å, and one Hg atom has moved 3.4 Å away from it. At a charge of +1 the defect has the localised electron. 31% of its orbital is on one Hg, with 35% in all on three O nearby. The Hg's 4 bonds to O, of 2.05 to 2.40 Å, change by between −0.08 and +0.20 Å. The Hg moves 0.41 Å relative to those neighbours.", "By these energies the crystal can't form from O₂ at 1000 K and 1 bar (−1.10 eV for O), so, of the growths that its competing phases allow, the one that needs the least of that gas is taken, whether or not it is the best. These energies put the crystal 171 meV per atom above its competing phases of other formulas, so it is taken as level with them, which narrows the chemical potentials' range or fixes them. From its element at 0 K, whatever else that would form, it costs 5.13 eV less.", "The following capture's numbers are only for information, and aren't settled, since the energy of one of its two charges isn't. At a charge of +1 the defect can capture a hole from the valence-band top, which frees 1.31 eV. Its luminescence isn't settled, since the defect has no clear centre, which the size correction needs for a change of charge with the atoms held, so these numbers are only for information. The atoms then move, and give 0.84 eV to phonons, so the emission peaks at 0.48 eV. Of that relaxation, 0.23 eV is the correction for the cell's size, mostly for the ions' polarisation beyond it. The motion and its forces are only those within the cell. By the forces that set off that motion, the phonons' mean energy is 52 meV, and so the Huang–Rhys factor is 16. That makes the band 0.49 eV wide at half its height in the cold, and 0.56 eV at 300 K. The two states' parabolas cross 0.07 eV up, which is the classical barrier to capture without light. Any error in HSE06's gap passes into these energies.", "No run was made at a negative charge, since the search stops where PBEsol shows no level of the defect's own for more electrons, so such a state isn't ruled out. At charges of +2 and 0, three of the structures began with this Mg exchanged with a nearby Hg. Low-lying results were relaxed at neighbouring charges too. The promising ones were relaxed with r²SCAN too, and were to count only where they lay over 0.05 eV below the best other structure. In VASP's runs with r²SCAN, those led to a lower structure than the rest of the search did, by 0.80 eV at +2 and 2.22 eV at 0. At +2 and 0 this Mg has taken the place of one Hg, and lies 0.03 to 0.13 Å from that site. So the defect is there really Mg on Hg's site, with an interstitial Hg 3.05 to 3.44 Å away. At +2 that Hg has 4 O at 2.05 to 2.40 Å and 1 Mg at 2.47 Å. No barrier between the forms was calculated, so a higher one may persist, with other levels. With a shallow or a trapped carrier, the defect keeps the form that it has at the charge which binds that carrier. The distortions that might trap a carrier at +2 were sought only on the Mg and the atoms nearest it, which needn't include the displaced Hg. Once this Mg has the site of one Hg, and that atom lies about 3.4 Å away or more, the two are taken as separate defects, and aren't counted here. In PBEsol such a pair lies below the structure that is counted, by about 0.3 eV at +2, with the Hg 5.8 Å away. So there, and perhaps at other charges, the defect is only metastable. Once it has parted, its energies, levels and stable charges would be those two defects', and not these.", "Where this defect's charge is +2 or +1, an atom has left its site, or a carrier lies some way off, so the defect has no clear centre. The size correction's point charge is then put at whichever of several places, among the defect's parts, makes the correction largest. One point charge describes so extended a defect only roughly, so those energies and their levels are less sure.", "At a charge of +1 the electron is loosely trapped. In our tests such ones came out up to 1.1 eV deeper than in HSE06, so that charge's energy and levels aren't settled. That charge may be the lowest in mid-gap, so the energy there isn't settled.", "These numbers aren't settled, and are only for information. The charges that came out stable are +2, +1 and 0. With the Fermi level at the valence-band top, the formation energy came out at 4.04 eV at a charge of +1. A localised carrier's energy is from an orbital of the distorted cell without it, and moves with its band edge from r²SCAN to HSE06. Counted from the valence-band top, the runs put the level (+2/+1) at 1.31 eV and the level (+1/0) at 1.83 eV. In mid-gap the formation energy came out at 4.87 eV.", "No growth is in equilibrium with so unstable a crystal. Its own atoms' chemical potentials are on average 0.17 eV higher than those that are used, and one element's may be many times that, which would shift the formation energies, but not the levels."]}, "run_times": {"this_property": ["Our DFT code, r²SCAN single point (8 atoms, 120 k-points): 4 s on 4 vCPUs (AMD EPYC).", "Our DFT code, HSE06 single point with band energies (8 atoms, 225 k-points, bands at 4 k-points): 50 s on 16 vCPUs (AMD EPYC).", "Our DFT code, r²SCAN single point with band energies (8 atoms, 250 k-points, bands at 4 k-points): 4 s on 4 vCPUs (AMD EPYC).", "Our DFT code, r²SCAN DFPT Γ-point phonons, permittivity and Born charges with their ground state (8 atoms, 180 k-points, further k-points of its own for the field's response): 21 s on 16 vCPUs (AMD EPYC).", "pydefect, finite-size charge corrections, 23 runs: 2 to 6 s each on 4 vCPUs, summing to 74 s.", "Its runs, timed or not, include those on the perfect crystal, and any on an element, but not those behind its hull of competing phases."]}}